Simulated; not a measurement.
{"formula": "ScPt", "space_group": "Pm-3m", "property": "relaxed structure and ground state", "method": {"name": "r²SCAN", "program": "dft", "spin_orbit_shift_from": {"band gap": "r²SCAN+SOC", "formation energy": "r²SCAN+SOC"}, "in_general": "The crystal is relaxed with density functional theory in a plane-wave PAW code, using r²SCAN, a meta-GGA functional, with spin. DFT starts from a learned potential's guess (PET-MAD or PET-OMat) where that lies near the starting structure, and from the starting structure too where the guess goes far. A few collinear magnetic orders are tried wherever a moment survives, and the relaxation keeps the starting symmetry unless such an order lowers it. All this is at 0 K, for perfectly ordered crystals, without zero-point energy, spin–orbit coupling, a Hubbard U or long-range dispersion forces."}, "values": {"volume_Å3_per_atom": 17.72, "density_g_per_cm3": 11.25, "formation_energy_eV_per_atom": -1.304, "cohesive_energy_eV_per_atom": 6.16, "band_gap_eV": 0.0, "formation_energy_with_spin_orbit_eV_per_atom": -1.278, "band_gap_with_spin_orbit_eV": 0.0, "magnetic_order": "none"}, "structure": {"cell": {"a": 3.285}, "sites": [["Sc", "1a", 0, 0, 0], ["Pt", "1b", 0.5, 0.5, 0.5]], "relaxed_in": "r²SCAN", "starting_structure": "a measured one from the Crystallography Open Database", "before_relaxation": {"space_group": "Pm-3m", "cell": {"a": 3.268}, "sites": [["Sc", "1a", 0, 0, 0], ["Pt", "1b", 0.5, 0.5, 0.5]]}}, "measured": ["Measured at an unlisted temperature: a = 3.268 Å (Physical Review, Section A 137, 119, 1965; COD 1523662). The relaxed volume is 1.6% larger."], "notes_on_the_results": {"notes": ["Relaxed ScPt: space group Pm-3m, 2 atoms in the primitive cell, 17.72 Å³ per atom, 11.25 g/cm³", "Neighbours: Sc has 8 Pt at 2.84 Å and 6 Sc at 3.28 Å. Pt has 8 Sc at 2.84 Å and 6 Pt at 3.28 Å.", "Formation energy: −1.304 eV per atom, from hcp Sc (space group P6_3/mmc, ferromagnetic in r²SCAN, unlike the real metal; the moments lower it by about 40 meV per atom) and fcc Pt (space group Fm-3m).", "Cohesive energy: 6.16 eV per atom, from free atoms. The elements' own are Sc 4.03, Pt 5.68. The calculated values leave out spin–orbit coupling.", "Magnetism: no moments. No lower state came from starting with parallel spins.", "Band gap (r²SCAN): none, so it is a metal. The density of states at the Fermi level, averaged over about 0.1 eV, is 0.54 per eV per atom.", "In r²SCAN it is a metal with spin–orbit coupling and without it. The coupling lowers the density of states at the Fermi level by 0.03 per eV per atom, to 0.51.", "In r²SCAN the coupling raises the formation energy by 0.026 eV per atom, to −1.278."]}, "run_times": {"this_calculation": ["r²SCAN single point, 4 runs (2 atoms): from 5 s (256 k-points, spin-polarised) to 6 s (1,458 k-points, spin-polarised, light settings) on 4 vCPUs (Intel Xeon), summing to 21 s.", "r²SCAN relaxation, 2 runs (2 atoms, 4 steps): 7 s (2,916 k-points) and 10 s (5,488 k-points) on 4 vCPUs (Intel Xeon).", "r²SCAN single point with band energies (2 atoms, 1,372 k-points, bands at 204 k-points): 6 s on 4 vCPUs (Intel Xeon).", "r²SCAN single point with density of states (2 atoms, 4,000 k-points): 7 s on 4 vCPUs (Intel Xeon).", "r²SCAN+SOC single point with density of states (2 atoms, 4,000 k-points): 10 s on 4 vCPUs (Intel Xeon).", "Together these used 4.1 vCPU-minutes."]}}